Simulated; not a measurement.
{"formula": "FeNi2Rh", "space_group": "I4/mmm", "property": "Bader charges", "method": {"name": "r²SCAN, with Bader's analysis of the density", "program": "our DFT code", "known_error": "In our tests on over 100 crystals, our DFT code's and VASP's mean charges of an element differed by 0.01 e in the median, and by about 0.3 e at most, in perchlorates, where our DFT code's match a calculation with all the electrons."}, "notes": ["A Bader charge is not an oxidation state: in a salt it's usually smaller, and in an alloy it also counts how the atoms share the space.", "Our own script averages the atoms' charges, and gives any maximum of the density on a bond between two like atoms of a non-metal or metalloid to those atoms.", "Electrons between the atoms, as in an electride, count as an atom's unless the density has a maximum there.", "The remaining notes are on the crystal's structure and ground state.", "r²SCAN puts the magnetic metals Cr, Fe and Co too low in energy beside many of their compounds, so one that has been made can seem unstable, most of all where that element is among its competing phases.", "r²SCAN can give a metal moments that are too large, or that the real one lacks, and can choose the wrong order."], "caution": "The crystal's structure or ground state is in some doubt; see the notes after the results.", "structure": {"cell": {"a": 3.599, "c": 7.33}, "sites": [["Fe", "2a", 0, 0, 0], ["Ni", "4d", 0, 0.5, 0.25], ["Rh", "2b", 0, 0, 0.5]], "relaxed_in": "r²SCAN", "starting_structure": "a calculated one from the Alexandria database"}, "values": {"mean_charges_e": {"Fe": 0.6, "Ni": -0.05, "Rh": -0.5}, "mean_basin_volumes_Å3": {"Fe": 10.1, "Ni": 11.1, "Rh": 15.1}}, "ground_state": {"method": "r²SCAN", "program": "our DFT code", "energy_above_hull_meV_per_atom": 20, "magnetic_order": "ferromagnetic"}, "notes_on_the_results": {"notes": ["The remaining notes are on the crystal's structure and ground state.", "The crystal lies 20 meV per atom above another structure of this formula, one from Alexandria in space group P4/mmm.", "The ground state leaves out spin–orbit coupling, which is strong on Rh, and can change or remove the moments, and with them the order and any gap."]}, "run_times": {"this_property": ["Our DFT code, r²SCAN single point with Bader charges (4 atoms, 4,500 k-points, spin-polarised): 2.0 min on 4 vCPUs (Intel Xeon)."]}}